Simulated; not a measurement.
{"formula": "RbKAuAs", "space_group": "Ama2", "property": "orbital make-up of the electronic states", "method": {"name": "r²SCAN+rVV10, with Löwdin's projections of the states", "program": "our DFT code", "known_error": "In our tests on 61 crystals, our DFT code and VASP agreed within 0.05 eV on a centre and 1 point on a share nine times in ten, but another choice of orbitals often changes a share by 10 to 60% of itself, and typically moves a centre by 0.1 eV, or by 0.3 for an early metal's d and 0.7 for a metal's p."}, "notes": ["Our DFT code projects the states on free atoms' orbitals, made orthogonal by Löwdin's method, and our own script averages over energy, so counts and shares are approximate.", "A shell's centre is the mean energy of the middle 80% of its filled states, over all its element's atoms, and its marks are the means around their 10% and 90% points. Its count includes its share of the bonds, so a formally empty shell has one too.", "The shares of the highest filled and the lowest empty state are means over any states that are degenerate with them. Those within 0.3 eV can differ, since a flatter band nearby can outweigh that state.", "These states are calculated without spin–orbit coupling, which would split Au 5d and Rb 4p.", "The remaining notes are on the crystal's structure and ground state.", "The gap in r²SCAN+rVV10 is typically 20 to 30% too narrow, by our tests."], "caution": "Some of these results are doubtful; see the notes after them.", "structure": {"cell": {"a": 6.271, "b": 7.652, "c": 10.105}, "sites": [["Rb", "4b", 0.25, 0.1518, 0], ["K", "4b", 0.25, 0.1527, 0.3421], ["Au", "4a", 0, 0, 0.6751], ["As", "4b", 0.25, 0.2545, 0.6686]], "relaxed_in": "r²SCAN+rVV10", "starting_structure": "a calculated one from the Open Quantum Materials Database"}, "values": {"filled_shells": {"Rb 4p": {"electrons_per_atom": 6.0, "centre_eV": -12.03, "lower_mark_eV": -12.2, "upper_mark_eV": -11.8}, "K 3p": {"electrons_per_atom": 6.0, "centre_eV": -14.95, "lower_mark_eV": -15.0, "upper_mark_eV": -14.9}, "Au 5d": {"electrons_per_atom": 9.7, "centre_eV": -3.8, "lower_mark_eV": -4.7, "upper_mark_eV": -2.7}, "As 4s": {"electrons_per_atom": 1.8, "centre_eV": -9.94, "lower_mark_eV": -10.9, "upper_mark_eV": -6.1}, "As 4p": {"electrons_per_atom": 4.4, "centre_eV": -1.6, "lower_mark_eV": -4.6, "upper_mark_eV": -0.3}}, "shares_within_0.3_eV_of_the_valence_band_top_percent": {"As 4p": 74, "Au 5d": 13, "the rest": 13}, "shares_within_0.3_eV_of_the_conduction_band_bottom_percent": {"As 4p": 7, "Au 5d": 1, "As 4s": 1, "the rest": 91}, "shares_of_the_highest_filled_state_percent": {"As 4p": 74, "Au 5d": 14, "the rest": 13}, "shares_of_the_lowest_empty_state_percent": {"As 4p": 4, "the rest": 96}}, "ground_state": {"method": "r²SCAN+rVV10", "program": "our DFT code", "energy_above_hull_meV_per_atom": 6, "magnetic_order": "none"}, "notes_on_the_results": {"notes": ["Energies are from the valence-band top, and states are counted down to −12 eV, or −17 for Rb 4p, K 3p, As 4s and As 4p. A shell may have gaps between its marks, so its centre is a mean and needn't be a level. Weight in a distant band can pull a mark far out, and the centre too.", "The highest energy at which Rb 4p holds most of the states is −11.85 eV, and the next band begins 1.00 eV above that. The highest energy at which K 3p holds most of the states is −14.85 eV, and the next band begins 2.55 eV above that.", "The rest of the states lies in shells that aren't named, such as most elements' outer s, or in no orbital, as between the atoms. At the conduction-band bottom it is so large that the named shells are a poor description. Most metals' empty p shells aren't projected on, so their neighbours' counts and shares take in part of that weight."]}, "run_times": {"this_property": ["Our DFT code, r²SCAN+rVV10 single point with density of states (8 atoms, 4×4×4 k-mesh, 9×9×9 k-mesh for the density of states): 30 s on 16 vCPUs (Intel Xeon)."]}}